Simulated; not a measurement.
{"formula": "Cs3NbPoS3", "space_group": "R3m", "property": "refractive index and optical absorption", "method": {"name": "r²SCAN with spin–orbit coupling, by independent particles, with the shift that would give HSE06's gap without the coupling, and without excitons, local fields or phonons", "program": "dft", "known_error": "In our tests it missed 15 measured gaps of compounds of Tl, Pb or Bi by 0.4 eV on average, mostly too low, and eight refractive indices were 4% too high."}, "notes": ["Each transition is smeared by 0.1 eV, which limits how well an onset is placed.", "The remaining notes are on the crystal's structure and ground state.", "Nearly all the compounds of Po from which the hull is built are copies of like elements' compounds, so a missing competing phase is likelier than usual.", "Without spin–orbit coupling, the gap in r²SCAN+rVV10 of a compound of Pb, Bi or Po can be far wider than the real one, as it is in PbTe and Bi₂Te₃.", "With spin–orbit coupling a gap in r²SCAN+rVV10 is usually too narrow, so it needn't be nearer the real one than the gap without."], "structure": {"cell": {"a": 11.386, "c": 8.463}, "sites": [["Cs", "9b", 0.145, 0.855, 0], ["Nb", "3a", 0, 0, 0.6252], ["Po", "3a", 0, 0, 0.2989], ["S", "9b", 0.225, 0.775, 0.3813]], "relaxed_in": "r²SCAN+rVV10", "starting_structure": "a guess, made by putting other elements into another crystal's structure, with its cell estimated from like compounds, by learned potentials and a fit to DFT's volumes"}, "values": {"refractive_index_at_long_wavelengths": 2.13, "electronic_permittivity": 4.55, "refractive_index_at_589_nm": 2.35, "refractive_index_at_589_nm_by_polarisation": {"across c": 2.27, "along c": 2.5}, "birefringence_at_long_wavelengths": 0.101, "birefringence_at_589_nm": 0.233, "abbe_number": null, "onset_of_direct_absorption_at_1_per_μm_eV": 2.52, "onset_above_band_gap_eV": 0.09, "onset_of_direct_absorption_at_10_per_μm_eV": 2.73, "direct_absorption_at_589_nm_per_μm": 0, "efficiency_of_an_ideal_solar_cell_0.5_μm_thick_by_direct_absorption_percent": 11.5}, "ground_state": {"method": "r²SCAN+rVV10", "program": "dft", "energy_above_hull_meV_per_atom": 86, "magnetic_order": "none"}, "notes_on_the_results": {"notes": ["Every transition is moved up by 0.51 eV, which without the coupling would make the least direct gap 2.97 eV, as in HSE06. The coupling narrows r²SCAN's least direct gap by 0.45 eV, to 2.01 eV, which the shift makes 2.52 eV. It narrows r²SCAN's band gap by 0.43 eV, and the same change turns the 2.86 eV in HSE06 into 2.43 eV.", "Up to 10 eV, the mean ε₂, smoothed by 0.1 eV, has 6 peaks, of which the lowest in energy and the most prominent are 3.0 at 2.9 eV, 5.4 at 3.9 eV, 5.3 at 4.7 eV and 5.4 at 6.4 eV.", "The mean index rises by 0.3891 from 656 to 486 nm, for an Abbe number of 3.5, which doesn't count, since the crystal absorbs at or near those wavelengths.", "Sunlight (AM1.5G) offers 7.0 mA/cm² above the band gap of 2.43 eV, of which a film 500 nm thick on a mirror, with no reflection at its front, absorbs 5.9 by direct transitions. With only the radiative loss of a perfect absorber with that gap, a film's efficiency would be 11.5%.", "Without the coupling, by the same functional and shift, absorption would reach 1 per μm at 2.97 eV, which is 0.11 eV above its band gap of 2.86 eV; the index at 589 nm would be 2.29; the Abbe number would be 6.8; a film's efficiency would be 4.7%."]}, "run_times": {"this_property": ["r²SCAN single point, 2 runs (8 atoms): 8 s (28 k-points) and 22 s (175 k-points) on 4 vCPUs (Intel Xeon).", "r²SCAN single point with band energies, 3 runs (8 atoms, 28 k-points): from 15 s (bands at 7 k-points) to 23 s (bands at 40 k-points) on 4 vCPUs (Intel Xeon), summing to 58 s.", "HSE06 single point with band energies (8 atoms, 28 k-points, bands at 2 k-points): 33 s on 16 vCPUs (Intel Xeon).", "r²SCAN+SOC single point with band energies (8 atoms, 28 k-points, with a search for the band edges over many further k-points): 94 s on 16 vCPUs (Intel Xeon).", "r²SCAN+SOC single point with independent-particle optics (8 atoms, 4×4×4 k-mesh, 16×16×16 k-mesh for the optics, 118 empty bands): 16 min on 32 vCPUs (Intel Xeon).", "r²SCAN single point with independent-particle optics (8 atoms, 4×4×4 k-mesh, 16×16×16 k-mesh for the optics, 59 empty bands): 3.5 min on 16 vCPUs (Intel Xeon).", "r²SCAN single point with independent-particle optics (8 atoms, 4×4×4 k-mesh, 59 empty bands, k·p interpolation between the k-points): 4.7 min on 4 vCPUs (Intel Xeon).", "Together these used 11 vCPU-hours."]}}